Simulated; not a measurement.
{"formula": "V2AlC", "space_group": "P6_3/mmc", "property": "sound speeds, the Debye temperature, and rough estimates of the thermal conductivity", "method": {"name": "Christoffel's equation for sound, starting from the crystal as relaxed in revPBE", "program": "dft", "run_in": "revPBE", "by_quantity": ["Debye temperature, longitudinal speed of sound, transverse speed of sound: revPBE, from the elastic constants"], "in_general": "The elastic constants, from strained cells in the ground state's own method, give the speeds and the Debye temperature. Cahill's model gives the conductivity of a glass, and Slack's formula a rough one for the crystal, with no scattering calculated and the anharmonicity guessed from Poisson's ratio. In our test on 51 measured crystals, with r²SCAN's elastic constants, Slack's was typically off by a factor of 2.6, either way. The ground state's own program gives the stresses. Our own scripts fit the elastic constants to them, and apply the published formulas."}, "values": {"longitudinal_sound_speed_of_a_polycrystal_in_km/s": 8.39, "shear_sound_speed_of_a_polycrystal_in_km/s": 5.19, "Debye_mean_of_the_sound_speeds_in_km/s": 5.72, "highest_sound_speed_in_any_direction_in_km/s": 8.56, "lowest_sound_speed_in_any_direction_in_km/s": 4.81, "acoustic_impedance_of_a_polycrystal_in_MRayl": 40.3, "Debye_temperature_from_the_elastic_constants_in_K": 740, "least_lattice_thermal_conductivity_at_300_K_by_Cahill's_model_in_W/(m_K)": 1.45, "lattice_thermal_conductivity_at_300_K_by_Slack's_formula_in_W/(m_K)": null}, "structure": {"cell": {"a": 2.919, "c": 13.201}, "sites": [["V", "4f", "1/3", "2/3", 0.585], ["Al", "2c", "1/3", "2/3", 0.25], ["C", "2a", 0, 0, 0]], "relaxed_in": "revPBE", "starting_structure": "a calculated one from the Materials Project"}, "notes_on_the_results": {"notes": ["Sound, from the elastic constants by the DFT code's revPBE: in a polycrystal 8.39 km/s lengthwise and 5.19 in shear, from a bulk modulus of 166 GPa, a shear modulus of 129 GPa and a density of 4.80 g/cm³. Its acoustic impedance is 40.3 MRayl.", "The three waves' speeds in km/s are 8.26, 5.46 and 5.18 along a; 8.06, 5.46 and 5.46 along c. Over all directions they range from 4.81 to 8.56.", "Debye temperature: 740 K, from a mean speed of 5.72 km/s, which is over the single crystal's directions and weights the slowest waves most.", "Cahill's model gives 1.45 W/(m K) at 300 K for the conductivity that its lattice would have as a glass, which is roughly the least that it could have.", "In revPBE it is a metal, whose electrons carry and scatter heat, so Slack's estimate is left out."]}, "run_times": {"this_calculation": ["revPBE relaxation in a fixed cell for the elastic constants, 4 runs (8 atoms, 2,645 k-points): from 5 s (3 steps) to 32 s (4 steps) on 16 vCPUs, summing to 75 s."]}}